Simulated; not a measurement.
{"formula": "C10H16BrN3", "space_group": "Cc", "property": "relaxed structure and formation energy", "method": {"name": "r²SCAN+rVV10", "program": "dft", "known_error": "On molecular and organic crystals with hydrogen in our tests, none with a Hubbard U, it put 14 formation energies 0.1 eV per atom below their measured enthalpies, and made volumes 5% too small, on average. Its competing phases and elements may have used any of our builds. Put on one zero, their energies agreed within 0.13 meV per atom in nine of ten, but about one magnetic run in fifty ended in another state."}, "notes": ["The hull is built from a list of measured and predicted phases of these elements, in the same method. Most of those were relaxed by a learned potential and then loosely by DFT, which in a few left the potential's cell as it was.", "The formation energy leaves out zero-point energy, which matters with so much hydrogen, and in our tests those of compounds rich in N–H bonds lay 0.06 to 0.19 eV per atom below their measured enthalpies.", "The cohesive energy is relative to free atoms, and not to free molecules.", "An organic compound can lie far above the hull and still keep, since its bonds change only over high barriers.", "The groups are judged by their atoms' distances, and leave out bonds to metals.", "A label such as C1 counts that element's sites, in the structure's order.", "The formation energy is relative to graphite, H₂ molecules, N₂ molecules and solid Br₂.", "Our list of phases has no other structure of this formula, so none was compared.", "In a crystal of molecules, the gap in r²SCAN+rVV10 was typically 35 to 45% narrower than by G₀W₀ in our tests."], "structure": {"cell": {"a": 10.169, "b": 11.779, "c": 10.255, "beta": 109.04}, "sites": [["C", "4a", 0, 0.0032, 0], ["C", "4a", 0.0214, 0.1658, 0.8118], ["C", "4a", 0.1217, 0.0672, 0.0294], ["C", "4a", 0.1308, 0.1489, 0.9339], ["C", "4a", 0.2275, 0.1231, 0.2798], ["C", "4a", 0.2398, 0.0497, 0.1615], ["C", "4a", 0.3538, 0.1082, 0.4078], ["C", "4a", 0.3899, 0.4795, 0.3787], ["C", "4a", 0.4005, 0.3986, 0.284], ["C", "4a", 0.4256, 0.1818, 0.646], ["H", "4a", 0.0314, 0.2281, 0.7376], ["H", "4a", 0.0427, 0.4553, 0.1267], ["H", "4a", 0.0782, 0.3996, 0.2915], ["H", "4a", 0.1333, 0.1, 0.3032], ["H", "4a", 0.2178, 0.2124, 0.2486], ["H", "4a", 0.2258, 0.1983, 0.9549], ["H", "4a", 0.2435, 0.0396, 0.6924], ["H", "4a", 0.2653, 0.2426, 0.4922], ["H", "4a", 0.2959, 0.4699, 0.8577], ["H", "4a", 0.3382, 0.0697, 0.1447], ["H", "4a", 0.318, 0.3057, 0.7041], ["H", "4a", 0.3155, 0.387, 0.1881], ["H", "4a", 0.3597, 0.0202, 0.4435], ["H", "4a", 0.4494, 0.1261, 0.3841], ["H", "4a", 0.4549, 0.2438, 0.8381], ["H", "4a", 0.4925, 0.4392, 0.073], ["N", "4a", 0.0325, 0.3903, 0.188], ["N", "4a", 0.3434, 0.1844, 0.5154], ["N", "4a", 0.4027, 0.2545, 0.7361], ["Br", "4a", 0.0963, 0.368, 0.5387]], "relaxed_in": "r²SCAN+rVV10", "before_relaxation": {"source": "a measured one from the Crystallography Open Database", "space_group": "Cc", "cell": {"a": 10.521, "b": 11.784, "c": 10.37, "beta": 111.06}, "sites": [["C", "4a", 0, 0.0207, 0], ["C", "4a", 0.0261, 0.1692, 0.8086], ["C", "4a", 0.1234, 0.08, 0.0328], ["C", "4a", 0.1323, 0.1541, 0.9312], ["C", "4a", 0.2228, 0.1297, 0.2845], ["C", "4a", 0.2376, 0.0619, 0.1652], ["C", "4a", 0.346, 0.1126, 0.4151], ["C", "4a", 0.3956, 0.4651, 0.3771], ["C", "4a", 0.4077, 0.3904, 0.2781], ["C", "4a", 0.417, 0.1781, 0.6547], ["H", "4a", 0.0351, 0.2222, 0.7434], ["H", "4a", 0.0356, 0.4411, 0.1367], ["H", "4a", 0.0741, 0.3975, 0.2842], ["H", "4a", 0.1398, 0.1049, 0.3005], ["H", "4a", 0.2128, 0.2113, 0.2603], ["H", "4a", 0.2143, 0.1953, 0.9477], ["H", "4a", 0.2433, 0.0198, 0.6886], ["H", "4a", 0.2704, 0.2344, 0.5041], ["H", "4a", 0.3135, 0.4933, 0.8587], ["H", "4a", 0.3238, 0.0838, 0.1538], ["H", "4a", 0.3292, 0.296, 0.7212], ["H", "4a", 0.3354, 0.3811, 0.1918], ["H", "4a", 0.3521, 0.0319, 0.4432], ["H", "4a", 0.4297, 0.1321, 0.3972], ["H", "4a", 0.4512, 0.2437, 0.8344], ["H", "4a", 0.4891, 0.4691, 0.0656], ["N", "4a", 0.0207, 0.3952, 0.1966], ["N", "4a", 0.3362, 0.1837, 0.5259], ["N", "4a", 0.3969, 0.2471, 0.7473], ["Br", "4a", 0.1053, 0.3777, 0.5451]]}}, "values": {"formation_energy_eV_per_atom": -0.181, "energy_above_hull_meV_per_atom": 100, "cohesive_energy_eV_per_atom": 4.53, "band_gap_eV": 4.78, "gap_is_direct": false, "least_direct_gap_eV": 4.8, "density_g_per_cm3": 1.48, "volume_Å3_per_atom": 9.68, "magnetic_order": "none", "covalent_groups_of_non_metals_per_formula_unit": {"C10H16N3": 1}, "dimensions_of_bonding": 0, "is_polar": true, "nearest_neighbours_Å": {"H–N": 1.01, "C–H": 1.08, "C–N": 1.33, "C–C": 1.39, "H–Br": 2.4}, "neighbours": {"C1, C2, C4, C8 and C9": "1 H at 1.08 to 1.09 Å and 2 C at 1.39 to 1.40 Å (C–C–C 120 to 121°)", "C3": "3 C (2 at 1.40 and 1 at 1.50 Å)", "C5 and C6": "2 H at 1.09 to 1.10 Å (107 to 108° apart) and 2 C at 1.50 to 1.53 Å (C–C–C 111 to 113°)", "C7": "2 H at 1.09 and 1.10 Å (107° apart), 1 N at 1.45 Å and 1 C at 1.52 Å (N–C–C 110°)", "C10": "3 N (2 at 1.33 and 1 at 1.34 Å)", "H1, H4, H5, H6, H7, H9, H10, H12, H13, H14 and H16": "1 C at 1.08 to 1.10 Å", "H2, H8, H11 and H15": "1 N at 1.01 to 1.02 Å, facing 1 Br at 2.40 to 2.47 Å (N–H···Br 153 to 165°)", "H3": "1 N at 1.02 Å, facing 1 Br at 2.51 Å (N–H···Br 154°)", "N1 and N3": "2 H at 1.01 to 1.02 Å (117 to 121° apart) and 1 C at 1.33 to 1.34 Å", "N2": "1 H at 1.02 Å and 2 C at 1.33 and 1.45 Å (C–N–C 125°)", "Br": "5 H at 2.40 to 2.51 Å"}, "lowest_mixture_of_other_formulas": [{"formula": "C", "share_of_atoms": 0.283}, {"formula": "NH3", "space_group": "P2_13", "share_of_atoms": 0.267, "formation_energy_eV_per_atom": -0.365, "structure_is_from": "the Materials Project"}, {"formula": "CH4", "space_group": "I-43m", "share_of_atoms": 0.25, "formation_energy_eV_per_atom": -0.258, "structure_is_from": "the Materials Project"}, {"formula": "NH4Br", "space_group": "P-43m", "share_of_atoms": 0.2, "formation_energy_eV_per_atom": -0.6, "structure_is_from": "the Materials Project"}], "energy_above_that_mixture_meV_per_atom": 100}, "measured": ["Measured at 100 K: a = 10.521 Å, b = 11.784 Å, c = 10.370 Å and β = 111.06° (Stanford et al., Acta Crystallographica E, 2007; COD 2212921). The relaxed volume is 3.2% smaller. In the measured cell, the relaxed fractional coordinates put every atom but H within 0.22 Å of its measured place, and every H within 0.37 Å. A measured place of H is often rough, above all where it was found with X-rays, which hardly see H and put it too near the atom that it is bonded to."], "notes_on_the_results": {"notes": ["DFT reaches this structure both by itself and after a learned potential has taken the relaxation's first steps. No distortion of lower symmetry was looked for, except any that an order of spins or orbitals brings, so the crystal may be unstable against one.", "The strongest bonds, judged by their lengths, form separate C₁₀H₁₆N₃ groups and single Br atoms, and the shortest contact between those is H–H at 2.39 Å. That joins two of one kind of part, and not parts of different kinds. Between atoms other than H it is C–C at 3.35 Å.", "No moments survive from a start with parallel spins.", "The band gap is indirect, from the zone-boundary point k = (0, 1, 0) to the zone-boundary point k = (0.5, 0.5, 0). The least direct gap lies at the zone-boundary point k = (0, 1, 0). Here k is in the reciprocal axes of the conventional cell."]}, "run_times": {"relaxation_and_ground_state": ["The learned potential PET-MAD, first guess at the structure, which DFT may not use (60 atoms): 37 s on 4 vCPUs (AMD EPYC).", "r²SCAN+rVV10 single point, 2 runs (60 atoms, 18 k-points, spin-polarised): 17 to 18 s each on 16 vCPUs (AMD EPYC).", "r²SCAN+rVV10 relaxation, 4 runs (60 atoms): from 13 s (18 k-points, 2 steps) to 40 s (18 k-points, 14 steps) on 16 vCPUs (AMD EPYC), summing to 1.8 min.", "r²SCAN+rVV10 single point with band energies, 2 runs (60 atoms, 18 k-points): 22 s (bands at 30 k-points) and 26 s (bands at 48 k-points) on 16 vCPUs (AMD EPYC).", "Together these used 53 vCPU-minutes."]}}